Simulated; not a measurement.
{"formula": "CuHgInTe3", "space_group": "Cm", "property": "Seebeck coefficient against doping and temperature", "of": {"carriers": "holes"}, "method": {"name": "Boltzmann equation at a constant relaxation time, on r²SCAN's bands with spin–orbit coupling and without rVV10", "program": "The DFT code and BoltzTraP2 26.3.1", "known_error": "In our tests on six undoped semimetals at 300 K, it had the wrong sign in four, and missed the measured coefficients by 9 to 177 μV/K. In later tests with the DFT code on ScAs and WSi₂, whose bands overlap by over 1 eV, it had the right signs, and missed their small coefficients by up to 7 μV/K. In our tests on 18 doped crystals with gaps under 1 eV in r²SCAN, it missed 76 measured coefficients by 24 μV/K in the median, and nine in ten by under 100."}, "notes": ["BoltzTraP2 interpolated the bands from 414 k-points that symmetry leaves distinct, and misses further points near the edges by about 2 meV.", "The undoped values hang on the gap, and the coefficient above all on the assumption that electrons and holes have the same relaxation time.", "Each mass is that of one parabolic band with as many holes and the same conductivity or Seebeck coefficient. Those are of the holes alone, and count the undoped crystal's own among them.", "The values without an axis are for grains of all orientations side by side. In so low a symmetry the axes are the conductivity's principal ones, which are found anew at each doping and temperature.", "While one sign of carrier conducts, the coefficient depends on how the relaxation time changes with energy, and not on its length. The second set of values has scattering in proportion to the density of states, which in doped crystals missed measurements by more, nearly always falling short, and sometimes had the wrong sign.", "Doping only moves the Fermi level in the static crystal's bands, which is crude at 10²¹ per cm³. Phonon drag and polarons are left out, and whether the crystal can be so doped or so heated isn't calculated.", "The remaining notes are on the crystal's structure and ground state.", "r²SCAN+rVV10 puts Cu's and Ag's filled d levels too high, so such a compound's gap is typically 0.6 to 1.1 eV too narrow, and can close."], "caution": "Some of these results are doubtful; see the notes after them.", "structure": {"cell": {"a": 14.804, "b": 4.451, "c": 6.318, "beta": 115.28}, "sites": [["Cu", "2a", 0, 0, 0], ["Hg", "2a", 0.3403, 0, 0.3237], ["In", "2a", 0.6626, 0, 0.6389], ["Te", "2a", 0.1544, 0, 0.9096], ["Te", "2a", 0.5006, 0, 0.2007], ["Te", "2a", 0.845, 0, 0.605]], "relaxed_in": "r²SCAN+rVV10", "starting_structure": "a calculated one, made by putting other elements into a structure from the Materials Project or the Crystallography Open Database and relaxing it with the learned potential PET-OMat"}, "values": {"net_doping_per_cm3": [1e+18, 1e+19, 1e+20, 1e+21], "seebeck_coefficient_microvolt_per_K": {"300 K": [-5, 186, 93, 31], "600 K": [-49, 103, 163, 62], "900 K": [-67, 8, 197, 91]}, "seebeck_coefficient_with_scattering_by_density_of_states_microvolt_per_K": {"300 K": [-107, -151, 36, 9], "600 K": [-60, -105, -67, 17], "900 K": [-46, -66, -118, 18]}, "seebeck_coefficient_by_axis_microvolt_per_K": {"best conducting": {"300 K": [48, 188, 88, 31], "600 K": [-61, 151, 162, 60], "900 K": [-80, 59, 204, 88]}, "second": {"300 K": [-30, 193, 95, 32], "600 K": [-6, 87, 164, 64], "900 K": [-31, -8, 195, 92]}, "third": {"300 K": [-56, 167, 102, 32], "600 K": [-88, 39, 164, 66], "900 K": [-96, -45, 184, 100]}}, "conductivity_over_relaxation_time_1e18_per_ohm_m_s": {"300 K": [0.32, 0.68, 5.0, 38], "600 K": [1.1, 1.0, 4.8, 37], "900 K": [2.2, 2.0, 4.8, 36]}, "conductivity_over_relaxation_time_by_axis_1e18_per_ohm_m_s": {"best conducting": {"300 K": [0.38, 1.0, 7.1, 56], "600 K": [1.2, 1.3, 6.9, 54], "900 K": [2.4, 2.2, 6.7, 51]}, "second": {"300 K": [0.33, 0.61, 5.0, 37], "600 K": [1.1, 1.0, 4.8, 37], "900 K": [2.3, 2.1, 4.8, 36]}, "third": {"300 K": [0.24, 0.38, 2.9, 21], "600 K": [0.93, 0.72, 2.8, 21], "900 K": [1.9, 1.6, 2.8, 21]}}, "undoped_seebeck_coefficient_microvolt_per_K": {"300 K": -73, "600 K": -64, "900 K": -75}, "undoped_seebeck_coefficient_with_scattering_by_density_of_states_microvolt_per_K": {"300 K": -79, "600 K": -54, "900 K": -44}, "undoped_seebeck_coefficient_by_axis_microvolt_per_K": {"best conducting": {"300 K": -85, "600 K": -74, "900 K": -86}, "second": {"300 K": -38, "600 K": -27, "900 K": -41}, "third": {"300 K": -102, "600 K": -96, "900 K": -100}}, "undoped_conductivity_over_relaxation_time_1e18_per_ohm_m_s": {"300 K": 0.38, "600 K": 1.1, "900 K": 2.2}, "undoped_conductivity_over_relaxation_time_by_axis_1e18_per_ohm_m_s": {"best conducting": {"300 K": 0.42, "600 K": 1.2, "900 K": 2.4}, "second": {"300 K": 0.42, "600 K": 1.2, "900 K": 2.3}, "third": {"300 K": 0.32, "600 K": 1.0, "900 K": 1.9}}, "undoped_carriers_of_each_sign_per_cm3": {"300 K": 6.5e+17, "600 K": 2.9e+18, "900 K": 8.1e+18}, "fermi_level_below_the_valence_band_top_eV": {"300 K": [-0.04, 0.02, 0.13, 0.4], "600 K": [-0.1, -0.04, 0.1, 0.39], "900 K": [-0.15, -0.11, 0.06, 0.38]}, "conductivity_mass_in_electron_masses": {"300 K": [0.4, 0.45, 0.56, 0.74], "600 K": [0.52, 0.53, 0.59, 0.76], "900 K": [0.59, 0.6, 0.63, 0.79]}, "seebeck_mass_in_electron_masses": {"300 K": [0.47, 0.51, 0.72, 1.0], "600 K": [0.66, 0.67, 0.78, 1.1], "900 K": [0.79, 0.79, 0.85, 1.1]}, "highest_power_factor_over_relaxation_time_1e10_W_per_m_K2_s": {"300 K": 4.6, "600 K": 16, "900 K": 31}, "doping_at_that_power_factor_per_cm3": {"300 K": 5e+20, "600 K": 4e+20, "900 K": 6e+20}, "seebeck_coefficient_at_that_power_factor_microvolt_per_K": {"300 K": 46, "600 K": 92, "900 K": 112}, "with_a_coefficient_of_at_least_100_microvolt_per_K": {"highest_power_factor_over_relaxation_time_1e10_W_per_m_K2_s": {"300 K": 4.3, "600 K": 16}, "doping_at_that_power_factor_per_cm3": {"300 K": 8e+19, "600 K": 4e+20}, "seebeck_coefficient_at_that_power_factor_microvolt_per_K": {"300 K": 101, "600 K": 102}}, "gap_of_these_bands_eV": 0.01}, "ground_state": {"method": "r²SCAN+rVV10", "program": "dft", "energy_above_hull_meV_per_atom": 4, "magnetic_order": "none"}, "notes_on_the_results": {"notes": ["The undoped crystal's own electrons and holes change the coefficient by 10 μV/K or more up to 10¹⁹ per cm³ at 300 K, up to 10¹⁹ at 600 K and up to 10²⁰ at 900 K, and the second set's often at heavier doping and lower temperature too. Those values, of which some even have their sign reversed, hang on the gap, and on giving electrons and holes the same relaxation time. r²SCAN usually makes a gap too narrow. HSE06 gives these bands a gap of 0.34 eV.", "The bands have next to no gap or overlap, against a gap or overlap of under 0.05 eV without spin–orbit coupling. A narrow gap or an overlap can change much with the method, and these results with it.", "Within 0.3 eV of their top, the valence bands have maxima at a point near k = (0.05, 0, 0.01) (2 valleys). Here k is in the reciprocal axes of the conventional cell. Valleys with a barrier of under 15 meV between them count as one.", "If the real crystal has a gap, even HSE06 may leave it too narrow or closed, since the structure was relaxed without one, which can move the bonds that set it.", "The highest power factor is sought among the dopings of 10¹⁷ to 10²¹ per cm³ that give the coefficient the carriers' own sign, and leave the Fermi level within 0.5 eV of the gap. At 300 and 600 K its coefficient is under 100 μV/K in size, so the carriers' own conduction of heat would leave a poor thermoelectric."]}, "run_times": {"this_property": ["r²SCAN single point, 2 runs (6 atoms): 8 s (48 k-points) and 58 s (480 k-points) on 4 vCPUs (Intel Xeon).", "r²SCAN single point with band energies, 4 runs (6 atoms, 243 k-points): from 16 s (bands at 15 k-points) to 75 s (bands at 1,074 k-points) on 4 vCPUs, summing to 2.4 min.", "r²SCAN+SOC single point with band energies, 4 runs (6 atoms, 243 k-points): from 38 s (bands at 56 k-points) to 66 s (bands at 179 k-points) on 16 vCPUs (AMD EPYC), summing to 3.4 min.", "BoltzTraP2, band interpolation and Boltzmann transport (6 atoms, 10 bands, 414 irreducible k-points): 16 s on 4 vCPUs (AMD EPYC).", "BoltzTraP2, band interpolation and search for valleys (6 atoms, 10 bands, 414 irreducible k-points): 13 s on 4 vCPUs (AMD EPYC).", "Together these used 71 vCPU-minutes."]}}